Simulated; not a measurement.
{"formula": "C12H14O5S", "space_group": "P-1", "property": "electric field gradients and quadrupole couplings", "method": {"name": "r²SCAN+rVV10", "program": "dft", "known_error": "In our tests on 74 crystals, 83 quadrupole couplings of various elements lay typically 10% from the measured ones, and within 25% four times in five, though small ones can be far off."}, "notes": ["The gradients are for atoms at rest. Vzz is the tensor's principal value of largest size. A coupling is the size of eQVzz/h, for the isotope's tabulated quadrupole moment Q (Stone, IAEA, INDC(NDS)-0833, 2021). A site's number counts its element's sites in the structure's order.", "Our tests had no ²H. Where water or a CH₃, NH₃ or NH₄ group turns, a measured coupling is an average, and can be far smaller.", "The remaining notes are on the crystal's structure and ground state.", "In a crystal of molecules, the gap in r²SCAN+rVV10 was typically 35 to 45% narrower than by G₀W₀ in our tests."], "caution": "Some of these results are doubtful; see the notes after them.", "values": {"sites": {"C1": {"Vzz_1e21_V_per_m2": -0.59, "asymmetry": 0.78}, "C2": {"Vzz_1e21_V_per_m2": -0.59, "asymmetry": 0.21}, "C3": {"Vzz_1e21_V_per_m2": -3.58, "asymmetry": 0.94}, "C4": {"Vzz_1e21_V_per_m2": -0.63, "asymmetry": 0.04}, "C5": {"Vzz_1e21_V_per_m2": 0.46, "asymmetry": 0.98}, "C6": {"Vzz_1e21_V_per_m2": 2.41, "asymmetry": 0.16}, "C7": {"Vzz_1e21_V_per_m2": 0.21, "asymmetry": 0.09}, "C8": {"Vzz_1e21_V_per_m2": 1.17, "asymmetry": 0.47}, "C9": {"Vzz_1e21_V_per_m2": 5.51, "asymmetry": 0.05}, "C10": {"Vzz_1e21_V_per_m2": 5.07, "asymmetry": 0.13}, "C11": {"Vzz_1e21_V_per_m2": 0.69, "asymmetry": 0.5}, "C12": {"Vzz_1e21_V_per_m2": -0.73, "asymmetry": 0.53}, "H1": {"Vzz_1e21_V_per_m2": 2.83, "asymmetry": 0.01, "isotope": "2H", "quadrupole_coupling_size_MHz": 0.196, "highest_NQR_line_MHz": 0.148}, "H2": {"Vzz_1e21_V_per_m2": 2.85, "asymmetry": 0.01, "isotope": "2H", "quadrupole_coupling_size_MHz": 0.197, "highest_NQR_line_MHz": 0.148}, "H3": {"Vzz_1e21_V_per_m2": 2.63, "asymmetry": 0.04, "isotope": "2H", "quadrupole_coupling_size_MHz": 0.182, "highest_NQR_line_MHz": 0.138}, "H4": {"Vzz_1e21_V_per_m2": 2.82, "asymmetry": 0.01, "isotope": "2H", "quadrupole_coupling_size_MHz": 0.195, "highest_NQR_line_MHz": 0.147}, "H5": {"Vzz_1e21_V_per_m2": 2.74, "asymmetry": 0.03, "isotope": "2H", "quadrupole_coupling_size_MHz": 0.189, "highest_NQR_line_MHz": 0.143}, "H6": {"Vzz_1e21_V_per_m2": 2.86, "asymmetry": 0.02, "isotope": "2H", "quadrupole_coupling_size_MHz": 0.198, "highest_NQR_line_MHz": 0.149}, "H7": {"Vzz_1e21_V_per_m2": 2.67, "asymmetry": 0.08, "isotope": "2H", "quadrupole_coupling_size_MHz": 0.184, "highest_NQR_line_MHz": 0.142}, "H8": {"Vzz_1e21_V_per_m2": 2.76, "asymmetry": 0.1, "isotope": "2H", "quadrupole_coupling_size_MHz": 0.191, "highest_NQR_line_MHz": 0.148}, "H9": {"Vzz_1e21_V_per_m2": 2.71, "asymmetry": 0.09, "isotope": "2H", "quadrupole_coupling_size_MHz": 0.187, "highest_NQR_line_MHz": 0.145}, "H10": {"Vzz_1e21_V_per_m2": 2.73, "asymmetry": 0.04, "isotope": "2H", "quadrupole_coupling_size_MHz": 0.188, "highest_NQR_line_MHz": 0.143}, "H11": {"Vzz_1e21_V_per_m2": 2.85, "asymmetry": 0.03, "isotope": "2H", "quadrupole_coupling_size_MHz": 0.197, "highest_NQR_line_MHz": 0.149}, "H12": {"Vzz_1e21_V_per_m2": 2.6, "asymmetry": 0.11, "isotope": "2H", "quadrupole_coupling_size_MHz": 0.18, "highest_NQR_line_MHz": 0.14}, "H13": {"Vzz_1e21_V_per_m2": 2.7, "asymmetry": 0.09, "isotope": "2H", "quadrupole_coupling_size_MHz": 0.187, "highest_NQR_line_MHz": 0.144}, "H14": {"Vzz_1e21_V_per_m2": 2.87, "asymmetry": 0.01, "isotope": "2H", "quadrupole_coupling_size_MHz": 0.198, "highest_NQR_line_MHz": 0.149}, "O1": {"Vzz_1e21_V_per_m2": -14.7, "asymmetry": 0.07, "Vzz_axis": "at 89° to its shortest bond (to C)", "isotope": "17O", "quadrupole_coupling_size_MHz": 9.08, "highest_NQR_line_MHz": 2.72}, "O2": {"Vzz_1e21_V_per_m2": 16.6, "asymmetry": 0.83, "Vzz_axis": "at 33° to its shortest bond (to C)", "isotope": "17O", "quadrupole_coupling_size_MHz": 10.2, "highest_NQR_line_MHz": 2.79}, "O3": {"Vzz_1e21_V_per_m2": 11.9, "asymmetry": 0.09, "Vzz_axis": "towards a neighbouring S", "isotope": "17O", "quadrupole_coupling_size_MHz": 7.38, "highest_NQR_line_MHz": 2.21}, "O4": {"Vzz_1e21_V_per_m2": 11.4, "asymmetry": 0.14, "Vzz_axis": "towards a neighbouring S", "isotope": "17O", "quadrupole_coupling_size_MHz": 7.03, "highest_NQR_line_MHz": 2.1}, "O5": {"Vzz_1e21_V_per_m2": 15.4, "asymmetry": 0.38, "Vzz_axis": "at 35° to its shortest bond (to C)", "isotope": "17O", "quadrupole_coupling_size_MHz": 9.54, "highest_NQR_line_MHz": 2.78}, "S": {"Vzz_1e21_V_per_m2": 7.41, "asymmetry": 0.21, "isotope": "33S", "quadrupole_coupling_size_MHz": 12.4, "highest_NQR_line_MHz": 6.27}}}, "structure": {"cell": {"a": 5.754, "b": 8.79, "c": 12.142, "alpha": 94.97, "beta": 104.48, "gamma": 104.49}, "sites": [["C", "2i", 0.0253, 0.3988, 0.1106], ["C", "2i", 0.0284, 0.3249, 0.2233], ["C", "2i", 0.2012, 0.2168, 0.9809], ["C", "2i", 0.2405, 0.5489, 0.1805], ["C", "2i", 0.2253, 0.3183, 0.0881], ["C", "2i", 0.23, 0.9206, 0.3727], ["C", "2i", 0.243, 0.4751, 0.2935], ["C", "2i", 0.2297, 0.2436, 0.2027], ["C", "2i", 0.2542, 0.5613, 0.4058], ["C", "2i", 0.4008, 0.0805, 0.8768], ["C", "2i", 0.442, 0.467, 0.1599], ["C", "2i", 0.4439, 0.3925, 0.2723], ["H", "2i", 0.1342, 0.7311, 0.7493], ["H", "2i", 0.1425, 0.6016, 0.9551], ["H", "2i", 0.1215, 0.8937, 0.2823], ["H", "2i", 0.2422, 0.671, 0.171], ["H", "2i", 0.248, 0.0418, 0.41], ["H", "2i", 0.225, 0.1199, 0.2065], ["H", "2i", 0.2411, 0.4831, 0.4706], ["H", "2i", 0.2778, 0.966, 0.881], ["H", "2i", 0.3273, 0.1197, 0.7957], ["H", "2i", 0.4147, 0.9029, 0.3835], ["H", "2i", 0.3899, 0.6111, 0.6629], ["H", "2i", 0.424, 0.6605, 0.4385], ["H", "2i", 0.4095, 0.926, 0.1137], ["H", "2i", 0.3922, 0.4772, 0.8655], ["O", "2i", 0.0029, 0.1513, 0.9086], ["O", "2i", 0.0326, 0.6216, 0.387], ["O", "2i", 0.1857, 0.1925, 0.5733], ["O", "2i", 0.2146, 0.8158, 0.5669], ["O", "2i", 0.4193, 0.1958, 0.9732], ["S", "2i", 0.0658, 0.7946, 0.4494]], "relaxed_in": "r²SCAN+rVV10", "starting_structure": "a measured one from the Crystallography Open Database"}, "ground_state": {"method": "r²SCAN+rVV10", "program": "dft", "energy_above_hull_meV_per_atom": 373, "magnetic_order": "none"}, "notes_on_the_results": {"notes": ["By Löwdin's projections, O1's p orbital along the axis of Vzz holds 1.82 electrons, and the two across it 1.48 each on average; O2's p orbital along the axis of Vzz holds 1.30 electrons, and the two across it 1.76 each on average; O5's p orbital along the axis of Vzz holds 1.27 electrons, and the two across it 1.71 each on average. These counts move charge from anions to cations, so they compare only between sites with like neighbours, and to about 0.03 electron. In our tests such counts followed large changes of a gradient, but not always those of about 10%.", "Where the asymmetry is near 1, Vzz's sign and axis say little."]}, "run_times": {"this_property": ["r²SCAN+rVV10 single point with electric field gradients (64 atoms, 84 k-points): 32 s on 16 vCPUs (Intel Xeon).", "r²SCAN+rVV10 single point (64 atoms, 84 k-points): 75 s on 16 vCPUs (Intel Xeon).", "Together these used 29 vCPU-minutes."]}}